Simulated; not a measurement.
{"material": "amorphous As₅₀Se₃₄Te₁₆", "nominal_atomic_percent": {"As": 50.0, "Se": 34.0, "Te": 16.0}, "how_its_cells_were_made": "A learned potential (a NEP) cooled 6 melts of about 100 atoms (starting temperature 1200 K) at 0.7 K/ps, under 0.3 GPa, and another, PET-MAD, annealed them. VASP, in r²SCAN+rVV10 without spin, then relaxed each glass's atoms and volume at 0 K. The melts were cooled under a load, which was chosen to bring six trial glasses near their measured densities. So fast a quench leaves more disorder than a real glass has, and the composition may really crystallise or unmix.", "cell": "Number 2 of 6. One cell's values scatter about the glass's.", "atoms_in_the_cell": {"As": 50, "Se": 34, "Te": 16}, "structure": {"method": "A learned potential's quench, last relaxed in r²SCAN+rVV10 by our DFT code.", "cubic_cell_side_angstrom": 14.273, "positions_angstrom": {"As": [[6.43, 5.71, 4.95], [14.07, 11.12, 9.87], [8.24, 9.42, 5.96], [9.3, 0.34, 3.84], [1.03, 6.33, 12.8], [10.05, 3.53, 13.85], [5.28, 4.29, 1.87], [2.5, 10.8, 4.21], [0.52, 3.28, 7.89], [13.27, 3.21, 14.06], [2.76, 10.97, 11.5], [10.69, 2.74, 11.55], [0.07, 9.78, 13.88], [6.07, 10.96, 3.96], [13.42, 6.77, 9.09], [2.97, 1.55, 4.83], [7.31, 13.92, 0.49], [9.31, 10.95, 13.75], [13.94, 1.48, 12.47], [13.09, 4.05, 4.95], [3.88, 2.47, 7.01], [10.76, 9.0, 10.38], [0.44, 14.11, 0.05], [0.66, 1.04, 5.49], [11.61, 0.36, 1.44], [2.05, 4.53, 3.99], [1.24, 4.25, 14.22], [4.17, 13.1, 1.91], [13.46, 9.54, 5.16], [12.11, 6.18, 5.82], [11.27, 3.17, 3.5], [13.48, 13.88, 8.64], [13.85, 1.49, 1.69], [10.62, 11.56, 7.83], [1.35, 13.94, 7.41], [3.98, 7.95, 6.49], [2.23, 1.58, 8.68], [4.57, 4.54, 12.61], [9.85, 11.29, 5.49], [13.86, 11.09, 1.73], [6.04, 5.05, 7.32], [7.34, 5.53, 13.25], [6.22, 10.54, 11.64], [5.71, 0.79, 6.84], [5.38, 12.54, 14.05], [8.48, 1.64, 11.2], [7.65, 12.96, 9.12], [11.52, 10.58, 2.41], [7.63, 3.84, 10.33], [5.97, 7.58, 9.86]], "Se": [[4.23, 14.26, 12.76], [1.18, 9.3, 10.77], [12.24, 12.64, 0.19], [8.32, 11.95, 1.5], [14.16, 7.44, 6.13], [7.46, 6.8, 8.18], [1.09, 12.71, 11.12], [5.21, 3.65, 10.42], [6.94, 9.75, 9.48], [14.16, 5.23, 3.15], [11.37, 9.25, 8.02], [6.2, 3.54, 4.01], [4.31, 9.38, 3.42], [9.29, 0.44, 9.23], [0.81, 9.26, 3.31], [5.54, 14.12, 9.03], [9.86, 2.28, 5.21], [3.45, 6.71, 12.56], [12.46, 12.71, 6.8], [7.67, 9.27, 13.14], [11.64, 5.45, 8.08], [8.38, 13.18, 5.57], [11.6, 13.82, 3.68], [9.77, 5.79, 13.06], [0.28, 7.54, 0.5], [6.16, 10.61, 6.39], [3.77, 7.55, 8.89], [6.07, 0.23, 2.5], [11.69, 0.63, 12.17], [12.36, 7.33, 11.18], [7.57, 3.2, 13.83], [11.67, 8.62, 3.87], [7.75, 9.23, 3.6], [7.34, 12.67, 11.54]], "Te": [[4.14, 13.48, 5.34], [9.91, 5.26, 2.68], [7.79, 3.13, 7.83], [0.65, 4.81, 10.07], [2.97, 0.89, 0.56], [2.32, 9.97, 6.75], [0.6, 13.5, 3.58], [2.63, 10.46, 14.08], [12.54, 2.04, 8.4], [11.83, 11.2, 11.29], [9.06, 6.06, 5.15], [2.5, 2.95, 12.27], [6.61, 6.49, 1.34], [2.61, 5.59, 6.35], [3.43, 6.07, 2.41], [10.66, 8.97, 0.54]]}}, "density": {"method": "The volume that VASP's r²SCAN+rVV10 gave after the learned potential's quench.", "known_error": "It was about 4% under the measured density in 32 chalcogenide glasses and films.", "g_per_cm3": 4.84}, "thermal_conductivity": {"method": "Calculated by the harmonic theory of Allen and Feldman, in r²SCAN+rVV10 without spin, by our plane-wave PAW DFT code. That relaxed the cell's atoms again at its volume, to 0.003 eV/Å, and found its force constants by perturbation theory, at 300 eV and Γ. They were interpolated to 4×4×4 wavevectors, with the long-ranged forces of the Born charges. A mode's diffusivity sums its couplings to the others by the heat flux, and we gave that sum's delta function a Gaussian's standard deviation of 0.37 meV, which is four spacings of the lower half of the modes. The modes have Bose–Einstein statistics, and the structure is frozen at every temperature. Anharmonicity, the long free paths of sound waves, any electrons' heat and a film's interfaces are left out.", "known_error": "It usually reads low, and it failed its check on changes. For about 35 chalcogenide glasses and films at room temperature, it gave a median of about 0.75 of the measured value, and 0.6 to 1.15 for eight in ten. Most bulk selenides read about 0.7, as did Ge₂Sb₂Te₅, the best-measured film, while one laboratory's films and two Te-rich glasses mostly read high. It followed the changes among bulk Ge–Ga–Se glasses, but among like tellurides it did worse than assuming none. Other temperatures are unchecked, and many such glasses soften or crystallise below 600 K.", "at_300_k_w_per_m_k": 0.152, "along_x_y_and_z_at_300_k_w_per_m_k": [0.169, 0.146, 0.141], "by_temperature_w_per_m_k": {"100 K": 0.138, "150 K": 0.146, "200 K": 0.149, "250 K": 0.151, "300 K": 0.152, "400 K": 0.153, "500 K": 0.153, "600 K": 0.154}}, "dielectric_response": {"method": "Perturbation theory in r²SCAN+rVV10 by our DFT code, on one shifted k-point, with the ions' part from the harmonic modes at Γ. One soft mode can dominate that part in a cell.", "known_error": "These weren't checked against measurements, and defect levels in a quenched cell's gap can inflate them. In 99 chalcogenide cells the electronic constant was a median 6% above that of a method in VASP, and the static one 9%. In this cell, the program warned that the k-points may be too few for this response.", "electronic_dielectric_constant": 11.5, "static_dielectric_constant": 16.2, "mean_born_charges_e": {"As": 1.12, "Se": -1.3, "Te": -0.73}}, "run_times": ["r²SCAN+rVV10 relaxation, perturbation theory with a field and Allen–Feldman sums in our DFT code (100 atoms): 1,152 s on 16 vCPUs (AMD EPYC)."]}